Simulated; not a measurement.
{"formula": "CaIrPdSi2", "space_group": "I-4m2", "property": "electric field gradients and quadrupole couplings", "method": {"name": "r²SCAN", "program": "our DFT code", "known_error": "These runs use's own PAW data, which differ from the ground state's."}, "notes": ["The gradients are for atoms at rest. Vzz is the tensor's principal value of largest size. A coupling is the size of eQVzz/h, for the isotope's tabulated quadrupole moment Q (Stone, IAEA, INDC(NDS)-0833, 2021).", "Spin–orbit coupling is left out, which can move the gradients at and beside Ir. In our tests it moved some heavy elements' by next to nothing, and Bi's in Bi₂Se₃ by over half."], "caution": "Some of these results are doubtful; see the notes after them.", "values": {"sites": {"Ca": {"Vzz_1e21_V_per_m2": -1.23, "asymmetry": 0.0, "isotope": "43Ca", "quadrupole_coupling_size_MHz": 1.21, "highest_NQR_line_MHz": 0.26}, "Ir": {"Vzz_1e21_V_per_m2": -10.1, "asymmetry": 0.0, "Vzz_axis": "along c", "isotope": "191Ir", "quadrupole_coupling_size_MHz": 200, "highest_NQR_line_MHz": 99.9}, "Pd": {"Vzz_1e21_V_per_m2": 1.66, "asymmetry": 0.0, "isotope": "105Pd", "quadrupole_coupling_size_MHz": 26.4, "highest_NQR_line_MHz": 7.93}, "Si": {"Vzz_1e21_V_per_m2": -1.45, "asymmetry": 0.42}}}, "structure": {"cell": {"a": 4.105, "c": 10.051}, "sites": [["Ca", "2a", 0, 0, 0], ["Ir", "2c", 0, 0.5, 0.25], ["Pd", "2d", 0, 0.5, 0.75], ["Si", "4e", 0, 0, 0.3773]], "relaxed_in": "r²SCAN", "starting_structure": "a calculated one from the Open Quantum Materials Database"}, "ground_state": {"method": "r²SCAN", "program": "our DFT code", "energy_above_hull_meV_per_atom": 44, "magnetic_order": "none"}, "notes_on_the_results": {"notes": ["By Löwdin's projections in our DFT code, Ir's d orbitals hold 8.14 electrons, and dxy + dx²−y² − (dxz + dyz)/2 − dz² is −0.13, with z along the axis of Vzz. These counts move charge from anions to cations, so they compare only between sites with like neighbours, and to about 0.03 electron. A positive imbalance makes Vzz more positive, but uneven p orbitals, which aren't counted, often outweigh it.", "The gradient at Pd is what is left of large parts that cancel. In our repeats of gradients over 0.3 × 10²¹ V/m² that passed our other checks, our DFT code's and VASP's sizes differed by over a quarter at 3 of 36 sites of Pd.", "The gradient at Ir is less sure than the known error says.", "At Ca, Pd and Si, a coarser mesh of k-points may change the gradient by up to a quarter, or by 0.04 × 10²¹ V/m² where it is small."]}, "run_times": {"this_property": ["Our DFT code, r²SCAN single point with electric field gradients (5 atoms, 4,608 k-points): 75 s on 4 vCPUs (Intel Xeon).", "Our DFT code, r²SCAN single point with electric field gradients on a coarser k-mesh as a check (5 atoms, 2,304 k-points): 21 s on 4 vCPUs (Intel Xeon).", "Our DFT code, r²SCAN single point (5 atoms, 1,125 k-points): 10 s on 4 vCPUs (AMD EPYC).", "Together these used 7.1 vCPU-minutes."]}}